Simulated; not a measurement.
{"formula": "C14H16ClNO2", "space_group": "P2_1", "property": "Bader charges", "method": {"name": "r²SCAN+rVV10, with Bader's analysis of the density", "program": "our DFT code", "known_error": "In our tests on over 100 crystals, our DFT code's and VASP's mean charges of an element differed by 0.01 e in the median, and by about 0.3 e at most, in perchlorates, where our DFT code's match a calculation with all the electrons."}, "notes": ["Sites are numbered by element in the order of the structure's list, and are given only where an element's atoms differ by 0.05 e or more.", "A Bader charge is not an oxidation state: in a salt it's usually smaller, and in an alloy it also counts how the atoms share the space.", "Our own script averages the atoms' charges, and gives any maximum of the density on a bond between two like atoms of a non-metal or metalloid to those atoms.", "The remaining notes are on the crystal's structure and ground state.", "In a crystal of molecules, the gap in r²SCAN+rVV10 was typically 35 to 45% narrower than by G₀W₀ in our tests."], "structure": {"cell": {"a": 7.467, "b": 9.186, "c": 9.059, "beta": 97.68}, "sites": [["C", "2a", 0.0125, 0, 0.1442], ["C", "2a", 0.0204, 0.5906, 0.7397], ["C", "2a", 0.0839, 0.3706, 0.8783], ["C", "2a", 0.1475, 0.5548, 0.6469], ["C", "2a", 0.1939, 0.0699, 0.7019], ["C", "2a", 0.2113, 0.3319, 0.786], ["C", "2a", 0.2419, 0.4249, 0.6706], ["C", "2a", 0.3012, 0.1837, 0.8012], ["C", "2a", 0.2989, 0.9049, 0.4992], ["C", "2a", 0.3357, 0.9649, 0.6568], ["C", "2a", 0.3637, 0.7127, 0.005], ["C", "2a", 0.3786, 0.7634, 0.1664], ["C", "2a", 0.4516, 0.2165, 0.0482], ["C", "2a", 0.4902, 0.5525, 0.3182], ["H", "2a", 0.06, 0.2991, 0.969], ["H", "2a", 0.1119, 0.0304, 0.0728], ["H", "2a", 0.0914, 0.0194, 0.7602], ["H", "2a", 0.1253, 0.1249, 0.6034], ["H", "2a", 0.1714, 0.6243, 0.5551], ["H", "2a", 0.1638, 0.8575, 0.4782], ["H", "2a", 0.2553, 0.7429, 0.215], ["H", "2a", 0.2692, 0.7821, 0.934], ["H", "2a", 0.3065, 0.9917, 0.4178], ["H", "2a", 0.3367, 0.396, 0.5948], ["H", "2a", 0.3109, 0.6016, -0.0034], ["H", "2a", 0.3551, 0.8739, 0.7354], ["H", "2a", 0.3974, 0.8212, 0.4814], ["H", "2a", 0.4034, 0.329, 0.0544], ["H", "2a", 0.4095, 0.8797, 0.1756], ["H", "2a", 0.4549, 0.1676, 0.1583], ["O", "2a", 0.3214, 0.133, 0.9519], ["O", "2a", 0.3431, 0.5158, 0.3505], ["N", "2a", 0.4763, 0.1818, 0.7482], ["Cl", "2a", 0.104, 0.2504, 0.2931]], "relaxed_in": "r²SCAN+rVV10", "starting_structure": "a measured one from the Crystallography Open Database"}, "values": {"mean_charges_e": {"C": 0.22, "H": 0.05, "O": -1.17, "N": -1.25, "Cl": -0.24}, "charges_of_unlike_sites_e": {"C1": -0.01, "C2": 0.02, "C3": -0.04, "C4": 0.0, "C5": 0.0, "C6": -0.04, "C7": -0.03, "C8": 0.85, "C9": -0.01, "C10": 0.03, "C11": 0.01, "C12": 0.35, "C13": 0.47, "C14": 1.49, "H1": 0.07, "H2": 0.11, "H3": 0.06, "H4": 0.04, "H5": 0.09, "H6": 0.02, "H7": 0.07, "H8": 0.02, "H9": 0.01, "H10": 0.1, "H11": 0.02, "H12": 0.03, "H13": 0.02, "H14": 0.02, "H15": 0.03, "H16": 0.04, "O1": -1.1, "O2": -1.25}, "mean_basin_volumes_Å3": {"C": 8.8, "H": 6.6, "O": 16.4, "N": 10.4, "Cl": 29.9}}, "ground_state": {"method": "r²SCAN+rVV10", "program": "our DFT code", "energy_above_hull_meV_per_atom": 193, "magnetic_order": "none"}, "notes_on_the_results": {"notes": ["The basins leave out 2% of the cell, where the density is under 0.001 electrons per bohr³.", "The remaining notes are on the crystal's structure and ground state.", "Its volume ends 7% smaller than in the measured structure from which it began. The calculation leaves out thermal and zero-point expansion."]}, "run_times": {"this_property": ["Our DFT code, r²SCAN+rVV10 single point with Bader charges (68 atoms, 60 k-points): 61 s on 16 vCPUs (Intel Xeon)."]}}